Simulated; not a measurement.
{"formula": "Zr6NbAu", "space_group": "I4/mmm", "property": "relaxed structure and formation energy", "method": {"name": "r²SCAN", "program": "our DFT code", "known_error": "On alloys and other crystals with few anions or none in our tests, it missed measured formation enthalpies by 0.05 eV per atom and volumes by 1.5% on average. Its competing phases and elements may have used any of our builds. Put on one zero, their energies agreed within 0.13 meV per atom in nine of ten, but about one magnetic run in fifty ended in another state."}, "notes": ["A learned potential took the relaxation's first steps, and DFT finished it. No distortion of lower symmetry was looked for, except any that an order of spins or orbitals brings, so the crystal may be unstable against one.", "The values with spin–orbit coupling rest on a further run, with no atom moved. All the others leave it out. In our tests on six compounds, our DFT code and VASP differed by 0.01 eV per atom on average in the coupling's effect on the formation energy.", "The hull is built from a list of measured and predicted phases of these elements, in the same method. Most of those were relaxed by a learned potential and then loosely by DFT, which in a few left the potential's cell as it was.", "In our tests the cohesive energies of 22 transition metals missed by 0.4 eV per atom on average, and a compound carries its elements' errors in proportion.", "The states at the Fermi level are averaged over about 0.1 eV.", "A label such as Zr1 counts that element's sites, in the structure's order.", "The formation energy is relative to ω-Zr (lower in r²SCAN than its usual form), bcc Nb and fcc Au.", "Our list of phases has no other structure of this formula, so none was compared."], "values": {"formation_energy_eV_per_atom": -0.085, "energy_above_hull_meV_per_atom": 103, "cohesive_energy_eV_per_atom": 5.58, "band_gap_eV": 0.0, "states_at_fermi_level_per_eV_per_atom": 1.07, "unenhanced_sommerfeld_coefficient_mJ_per_K2_per_mol_of_atoms": 2.52, "density_g_per_cm3": 8.1, "volume_Å3_per_atom": 21.46, "magnetic_order": "none", "formation_energy_with_spin_orbit_eV_per_atom": -0.096, "band_gap_with_spin_orbit_eV": 0.0, "states_at_fermi_level_with_spin_orbit_per_eV_per_atom": 1.1, "dimensions_of_bonding": 3, "is_polar": false, "nearest_neighbours_Å": {"Zr–Au": 2.94, "Zr–Nb": 2.94, "Zr–Zr": 3.06}, "neighbours": {"Zr1": "12 Zr (4 at 3.06, 4 at 3.24 and 4 at 3.37 Å) and 1 Nb at 3.66 Å", "Zr2": "2 Nb at 2.94 Å, 2 Au at 2.94 Å and 9 Zr at 3.06 to 3.47 Å", "Nb": "10 Zr (8 at 2.94 and 2 at 3.66 Å) and 4 Au at 3.36 Å", "Au": "8 Zr at 2.94 Å and 4 Nb at 3.36 Å [distorted cuboctahedron]"}, "lowest_mixture_of_other_formulas": [{"formula": "Zr3Au", "space_group": "Pm-3n", "share_of_atoms": 0.5, "formation_energy_eV_per_atom": -0.375, "structure_is_from": "the Materials Project"}, {"formula": "Zr", "share_of_atoms": 0.375}, {"formula": "Nb", "share_of_atoms": 0.125}], "energy_above_that_mixture_meV_per_atom": 103}, "structure": {"cell": {"a": 4.755, "c": 15.19}, "sites": [["Zr", "4e", 0, 0, 0.241], ["Zr", "8g", 0, 0.5, 0.1141], ["Nb", "2a", 0, 0, 0], ["Au", "2b", 0, 0, 0.5]], "relaxed_in": "r²SCAN", "before_relaxation": {"source": "a calculated one from the Alexandria database", "space_group": "I4/mmm", "cell": {"a": 4.761, "c": 15.239}, "sites": [["Zr", "4e", 0, 0, 0.2425], ["Zr", "8g", 0, 0.5, 0.115], ["Nb", "2a", 0, 0, 0], ["Au", "2b", 0, 0, 0.5]]}}, "notes_on_the_results": {"notes": ["No lower state came from starting with parallel or opposed spins."]}, "run_times": {"relaxation_and_ground_state": ["The learned potential PET-MAD, first guess at the structure, which DFT may not use (8 atoms): 12 s on 4 vCPUs (AMD EPYC).", "Our DFT code, r²SCAN single point, 15 runs: from 8 s (8 atoms, 243 k-points, light settings) to 37 s (8 atoms, 243 k-points, spin-polarised, light settings) on 4 vCPUs (AMD EPYC), summing to 4.4 min.", "Our DFT code, r²SCAN single point, 2 runs (16 atoms, spin-polarised, light settings): 16 s (128 k-points) and 25 s (144 k-points) on 16 vCPUs (AMD EPYC).", "Our DFT code, r²SCAN relaxation (8 atoms, 243 k-points, 6 steps): 17 s on 4 vCPUs (AMD EPYC).", "Our DFT code, r²SCAN single point with band energies (8 atoms, 256 k-points, bands at 128 k-points): 20 s on 4 vCPUs (AMD EPYC).", "Our DFT code, r²SCAN single point with density of states (8 atoms, 147 k-points, 1,176-point k-mesh for the density of states): 17 s on 4 vCPUs (AMD EPYC).", "Our DFT code, r²SCAN+SOC single point with density of states (8 atoms, 147 k-points, 1,176-point k-mesh for the density of states): 20 s on 16 vCPUs (AMD EPYC).", "Together these used 38 vCPU-minutes."]}}